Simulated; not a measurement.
{"formula": "RbKRhF6", "space_group": "P3m1", "property": "orbital make-up of the electronic states", "method": {"name": "r²SCAN, with Löwdin's projections of the states", "program": "our DFT code", "known_error": "In our tests on 61 crystals, our DFT code and VASP agreed within 0.05 eV on a centre and 1 point on a share nine times in ten, but another choice of orbitals often changes a share by 10 to 60% of itself, and typically moves a centre by 0.1 eV, or by 0.3 for an early metal's d and 0.7 for a metal's p."}, "notes": ["Our DFT code projects the states on free atoms' orbitals, made orthogonal by Löwdin's method, and our own script averages over energy, so counts and shares are approximate.", "A shell's centre is the mean energy of the middle 80% of its filled states, over all its element's atoms, and its marks are the means around their 10% and 90% points. Its count includes its share of the bonds, so a formally empty shell has one too.", "What a shell has below the lowest energy that is counted, as in the 2s bands of N, O and F, is left out, so its count can be short.", "Energies are from the valence-band top, and states are counted down to −12 eV, or −17 for Rb 4p and K 3p. A shell may have gaps between its marks, so its centre is a mean and needn't be a level. Weight in a distant band can pull a mark far out, and the centre too.", "The shares of the highest filled and the lowest empty state are means over any states that are degenerate with them. Those within 0.3 eV can differ, since a flatter band nearby can outweigh that state.", "The rest of the states lies in shells that aren't named, such as most elements' outer s, or in no orbital, as between the atoms. Most metals' empty p shells aren't projected on, so their neighbours' counts and shares take in part of that weight.", "These states are calculated without spin–orbit coupling, which would split Rb 4p.", "The remaining notes are on the crystal's structure and ground state.", "r²SCAN can choose the wrong magnetic order, or give one to a crystal that really has none."], "caution": "The crystal's structure or ground state is in some doubt; see the notes after the results.", "values": {"filled_shells": {"Rb 4p": {"electrons_per_atom": 6.0, "centre_eV": -8.35, "lower_mark_eV": -8.4, "upper_mark_eV": -7.6}, "K 3p": {"electrons_per_atom": 6.0, "centre_eV": -11.45, "lower_mark_eV": -11.5, "upper_mark_eV": -11.4}, "Rh 4d": {"electrons_per_atom": 6.6, "centre_eV": -3.34, "lower_mark_eV": -6.1, "upper_mark_eV": -0.1}, "F 2p": {"electrons_per_atom": 5.6, "centre_eV": -3.53, "lower_mark_eV": -5.6, "upper_mark_eV": -2.0}}, "shares_within_0.3_eV_of_the_valence_band_top_percent": {"Rh 4d": 61, "F 2p": 37, "the rest": 2}, "shares_within_0.3_eV_of_the_conduction_band_bottom_percent": {"Rh 4d": 68, "F 2p": 31, "the rest": 2}, "shares_of_the_highest_filled_state_percent": {"Rh 4d": 59, "F 2p": 39, "the rest": 1}, "shares_of_the_lowest_empty_state_percent": {"Rh 4d": 69, "F 2p": 29, "the rest": 2}}, "structure": {"cell": {"a": 5.824, "c": 4.701}, "sites": [["Rb", "1a", 0, 0, 0], ["K", "1b", "1/3", "2/3", 0.4254], ["Rh", "1c", "2/3", "1/3", 0.7118], ["F", "3d", 0.5071, 0.4929, 0.9359], ["F", "3d", 0.8246, 0.1754, 0.4844]], "relaxed_in": "r²SCAN", "starting_structure": "a calculated one from the Alexandria database"}, "ground_state": {"method": "r²SCAN", "program": "our DFT code", "energy_above_hull_meV_per_atom": 4, "magnetic_order": "antiferromagnetic"}, "notes_on_the_results": {"notes": ["The highest energy at which Rb 4p holds most of the states is −8.20 eV, and the next band begins 1.90 eV above that. The highest energy at which K 3p holds most of the states is −11.40 eV, and the next band begins 2.85 eV above that.", "The remaining notes are on the crystal's structure and ground state.", "Without a U, the gap in r²SCAN of a compound with moments on an open d shell can be several times too narrow.", "The ground state leaves out spin–orbit coupling, which is strong on Rh, and can change or remove the moments, and with them the order and any gap."]}, "run_times": {"this_property": ["Our DFT code, r²SCAN single point with density of states (18 atoms, 108 k-points, 726-point k-mesh for the density of states, spin-polarised): 52 s on 16 vCPUs (Intel Xeon)."]}}